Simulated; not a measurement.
{"formula": "AgGa2S4", "space_group": "P-42m", "property": "magnetic ground state among collinear orders", "method": {"name": "r²SCAN", "program": "dft", "known_error": "On metals with no moment on V to Ni or in an f shell in our tests, it told rightly whether a magnet has a net moment or is an antiferromagnet in 4 of 7, gave moments to 7 of 18 that have no magnetic order, and made weak magnets' moments several times too large. Its competing phases and elements may have used any of our builds. Put on one zero, their energies agreed within 0.13 meV per atom in nine of ten, but about one magnetic run in fifty ended in another state."}, "notes": ["The moments are spins alone, and a site's is that within a sphere whose radius is about 0.4 of its atom's shortest bond.", "The polarisation is averaged over about 0.1 eV."], "caution": "Some of these results are doubtful; see the notes after them.", "structure": {"cell": {"a": 5.063, "c": 6.052}, "sites": [["Ag", "1a", 0, 0, 0], ["Ga", "2f", 0.5, 0, 0.5], ["S", "4n", 0.2669, 0.2669, 0.2669]], "relaxed_in": "r²SCAN", "starting_structure": "a calculated one from the Alexandria database"}, "values": {"magnetic_order": "ferromagnetic", "kind_of_order_is_decided_in_this_method": false, "net_moment_μB_per_formula_unit": 0.39, "magnetisation_T": 0.029, "site_moments_μB": {"Ag": 0.05, "S": 0.06}, "spin_polarisation_at_fermi_level_percent": 1, "list_of_orders": [{"order": "parallel spins", "energy_meV_per_magnetic_atom": -8.9}, {"order": "no moments", "energy_meV_per_magnetic_atom": 0}]}, "ground_state": {"method": "r²SCAN", "program": "dft", "energy_above_hull_meV_per_atom": 98}, "notes_on_the_results": {"notes": ["By their coarse meshes of k-points, the list's energies can be several meV off.", "The magnetic order is undecided, since no order with opposed spins was tried. The values are for parallel spins. DFT often gives a metal weak moments that the real one lacks, so this one's may not be real.", "This is the lowest state found from two collinear starts. The list's distances and energies, per Ag, are from rougher runs with fewer k-points, on the structure relaxed from parallel spins. With the full k-points, and relaxed only where that promised a gain, the best other state lies 1.9 meV per Ag higher.", "It isn't a half-metal: the majority spin has a gap of 2.33 eV, but the Fermi level lies 0.16 eV below it."]}}